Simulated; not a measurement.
{"formula": "Li2La3CmSb2O12", "space_group": "P1", "property": "electric field gradients and quadrupole couplings", "method": {"name": "r²SCAN", "program": "dft", "known_error": "In our tests on 74 crystals, none a known magnet or with a U, 83 quadrupole couplings lay typically 10% from the measured ones, but small ones can be far off, and in four salts with nearly degenerate d orbitals Fe's Mössbauer splittings were mostly 1.6 to 3 times too large."}, "notes": ["The gradients are for atoms at rest. Vzz is the tensor's principal value of largest size. A coupling is the size of eQVzz/h, for the isotope's tabulated quadrupole moment Q (Stone, IAEA, INDC(NDS)-0833, 2021). A site's number counts its element's sites in the structure's order.", "Spin–orbit coupling is left out, which can move the gradients at and beside Cm and Sb. In our tests it moved some heavy elements' by next to nothing, and Bi's in Bi₂Se₃ by over half.", "The gradients are those of the magnetic state, whose order, uneven filling of the orbitals or slight distortion can give a site a gradient or an asymmetry that the structure's symmetry forbids. Where it makes a site's atoms differ, the largest is given. An NQR line leaves out the hyperfine field of that order, which would split it.", "The remaining notes are on the crystal's structure and ground state.", "Nearly all the compounds of Cm from which the hull is built are copies of like elements' compounds, so a missing competing phase is likelier than usual.", "The gap in r²SCAN is typically 20 to 30% too narrow, by our tests.", "With spin–orbit coupling a gap in r²SCAN is usually too narrow, so it needn't be nearer the real one than the gap without.", "r²SCAN can choose the wrong magnetic order, or give one to a crystal that really has none."], "caution": "Some of these results are doubtful; see the notes after them.", "structure": {"cell": {"a": 5.59, "b": 5.75, "c": 7.955, "alpha": 90.01, "beta": 90.41, "gamma": 90.24}, "sites": [["Li", "1a", 0, 0, 0], ["Li", "1a", 0.49, 0.4997, 0.507], ["La", "1a", 0.0062, 0.5514, 0.2531], ["La", "1a", 0.4838, 0.0487, 0.2531], ["La", "1a", 0.9818, 0.4528, 0.7553], ["Cm", "1a", 0.5106, 0.9452, 0.7509], ["Sb", "1a", -0.0026, 0.003, 0.5063], ["Sb", "1a", 0.4915, 0.5014, 1.0015], ["O", "1a", 0.1009, 0.0306, 0.7447], ["O", "1a", 0.1855, 0.2881, 0.4541], ["O", "1a", 0.204, 0.31, 0.0474], ["O", "1a", 0.281, 0.8084, 0.4594], ["O", "1a", 0.3003, 0.7844, 0.0534], ["O", "1a", 0.4033, 0.5383, 0.7615], ["O", "1a", 0.584, 0.4728, 0.2423], ["O", "1a", 0.6777, 0.2156, 0.9486], ["O", "1a", 0.7103, 0.1932, 0.556], ["O", "1a", 0.7752, 0.7, 0.9568], ["O", "1a", 0.8006, 0.7226, 0.5573], ["O", "1a", 0.9054, 0.9761, 0.2652]], "relaxed_in": "r²SCAN", "starting_structure": "a guess, made by putting other elements into another crystal's structure, with its cell estimated from like compounds, by learned potentials and a fit to DFT's volumes"}, "values": {"sites": {"Li1": {"Vzz_1e21_V_per_m2": 0.038, "asymmetry": 0.73, "isotope": "7Li", "quadrupole_coupling_size_MHz": 0.036, "highest_NQR_line_MHz": 0.02}, "Li2": {"Vzz_1e21_V_per_m2": -0.034, "asymmetry": 0.11, "isotope": "7Li", "quadrupole_coupling_size_MHz": 0.033, "highest_NQR_line_MHz": 0.017}, "La1": {"Vzz_1e21_V_per_m2": -11.7, "asymmetry": 0.26, "isotope": "139La", "quadrupole_coupling_size_MHz": 58.1, "highest_NQR_line_MHz": 12.4}, "La2": {"Vzz_1e21_V_per_m2": -12.7, "asymmetry": 0.33, "isotope": "139La", "quadrupole_coupling_size_MHz": 63.1, "highest_NQR_line_MHz": 13.4}, "La3": {"Vzz_1e21_V_per_m2": -11.5, "asymmetry": 0.21, "isotope": "139La", "quadrupole_coupling_size_MHz": 57.5, "highest_NQR_line_MHz": 12.3}, "Cm": {"Vzz_1e21_V_per_m2": null}, "Sb1": {"Vzz_1e21_V_per_m2": -1.23, "asymmetry": 0.99, "isotope": "121Sb", "quadrupole_coupling_size_MHz": 16.2, "highest_NQR_line_MHz": 4.3}, "Sb2": {"Vzz_1e21_V_per_m2": -1.97, "asymmetry": 0.35, "Vzz_axis": "at 31° to its shortest bond (to O)", "isotope": "121Sb", "quadrupole_coupling_size_MHz": 25.9, "highest_NQR_line_MHz": 7.6}, "O1": {"Vzz_1e21_V_per_m2": 6.34, "asymmetry": 0.18, "isotope": "17O", "quadrupole_coupling_size_MHz": 3.93, "highest_NQR_line_MHz": 1.17}, "O2": {"Vzz_1e21_V_per_m2": 6.57, "asymmetry": 0.5, "isotope": "17O", "quadrupole_coupling_size_MHz": 4.07, "highest_NQR_line_MHz": 1.17}, "O3": {"Vzz_1e21_V_per_m2": 6.42, "asymmetry": 0.45, "isotope": "17O", "quadrupole_coupling_size_MHz": 3.98, "highest_NQR_line_MHz": 1.15}, "O4": {"Vzz_1e21_V_per_m2": 6.21, "asymmetry": 0.47, "isotope": "17O", "quadrupole_coupling_size_MHz": 3.84, "highest_NQR_line_MHz": 1.11}, "O5": {"Vzz_1e21_V_per_m2": 6.33, "asymmetry": 0.49, "isotope": "17O", "quadrupole_coupling_size_MHz": 3.92, "highest_NQR_line_MHz": 1.13}, "O6": {"Vzz_1e21_V_per_m2": 6.42, "asymmetry": 0.25, "isotope": "17O", "quadrupole_coupling_size_MHz": 3.98, "highest_NQR_line_MHz": 1.18}, "O7": {"Vzz_1e21_V_per_m2": 6.62, "asymmetry": 0.15, "isotope": "17O", "quadrupole_coupling_size_MHz": 4.1, "highest_NQR_line_MHz": 1.22}, "O8": {"Vzz_1e21_V_per_m2": 6.72, "asymmetry": 0.29, "isotope": "17O", "quadrupole_coupling_size_MHz": 4.16, "highest_NQR_line_MHz": 1.23}, "O9": {"Vzz_1e21_V_per_m2": 6.22, "asymmetry": 0.23, "isotope": "17O", "quadrupole_coupling_size_MHz": 3.85, "highest_NQR_line_MHz": 1.14}, "O10": {"Vzz_1e21_V_per_m2": 6.19, "asymmetry": 0.5, "isotope": "17O", "quadrupole_coupling_size_MHz": 3.83, "highest_NQR_line_MHz": 1.1}, "O11": {"Vzz_1e21_V_per_m2": 6.42, "asymmetry": 0.52, "isotope": "17O", "quadrupole_coupling_size_MHz": 3.98, "highest_NQR_line_MHz": 1.14}, "O12": {"Vzz_1e21_V_per_m2": 6.51, "asymmetry": 0.18, "isotope": "17O", "quadrupole_coupling_size_MHz": 4.03, "highest_NQR_line_MHz": 1.2}}}, "ground_state": {"method": "r²SCAN", "program": "dft", "energy_above_hull_meV_per_atom": 3, "magnetic_order": "ferromagnetic", "kind_of_order_is_decided_in_this_method": false}, "notes_on_the_results": {"notes": ["In 10²¹ V/m², Vzz comes out as −31.9 (asymmetry 0.34) at Cm. That isn't given as a value, since the f shell may be partly filled, and this calculation can't be relied on for which of its orbitals are filled.", "By Löwdin's projections, Sb1's p orbital along the axis of Vzz holds 0.61 electrons, and the two across it 0.61 each on average; Sb2's p orbital along the axis of Vzz holds 0.61 electrons, and the two across it 0.61 each on average. These counts move charge from anions to cations, so they compare only between sites with like neighbours, and to about 0.03 electron. In our tests an imbalance of under 0.2 electron followed the gradient poorly.", "Where the asymmetry is near 1, Vzz's sign and axis say little.", "The remaining notes are on the crystal's structure and ground state.", "The magnetic order is undecided, since the lowest states are too close to rank with confidence.", "The gap depends on the order: in r²SCAN and on the same k-points, another state, with opposed spins and no net moment, has a gap that is 0.07 eV wider."]}, "run_times": {"this_property": ["r²SCAN single point with electric field gradients (20 atoms, 160 k-points, spin-polarised): 56 s on 16 vCPUs (AMD EPYC).", "r²SCAN single point (20 atoms, 160 k-points, spin-polarised): 3.0 min on 16 vCPUs (Intel Xeon).", "Together these used 63 vCPU-minutes."]}}